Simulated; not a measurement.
{"formula": "Na2YAcF8", "space_group": "I-4m2", "property": "orbital make-up of the electronic states", "method": {"name": "r²SCAN, with Löwdin's projections of the states", "program": "our DFT code", "known_error": "In our tests on 61 crystals, our DFT code and VASP agreed within 0.05 eV on a centre and 1 point on a share nine times in ten, but another choice of orbitals often changes a share by 10 to 60% of itself, and typically moves a centre by 0.1 eV, or by 0.3 for an early metal's d and 0.7 for a metal's p."}, "notes": ["Our DFT code projects the states on free atoms' orbitals, made orthogonal by Löwdin's method, and our own script averages over energy, so counts and shares are approximate.", "A shell's centre is the mean energy of the middle 80% of its filled states, over all its element's atoms, and its marks are the means around their 10% and 90% points. Its count includes its share of the bonds, so a formally empty shell has one too.", "What a shell has below the lowest energy that is counted, as in the 2s bands of N, O and F, is left out, so its count can be short.", "Energies are from the valence-band top, and states are counted down to −12 eV. A shell may have gaps between its marks, so its centre is a mean and needn't be a level. Weight in a distant band can pull a mark far out, and the centre too.", "The shares of the highest filled and the lowest empty state are means over any states that are degenerate with them. Those within 0.3 eV can differ, since a flatter band nearby can outweigh that state.", "The d shells of Y and Ac are wide enough to take in part of the neighbours' states, so their weight in the filled states can be too high.", "The f shell of Ac is empty in the free atom, so its count is mixed in from other states, and its weight in the filled states depends much on the projection.", "The values leave out spin–orbit coupling.", "The remaining notes are on the crystal's structure and ground state.", "The gap of a halide in r²SCAN is typically 25 to 35% too narrow, by our tests."], "caution": "Some of these results are doubtful; see the notes after them.", "values": {"filled_shells": {"Y 4d": {"electrons_per_atom": 0.9, "centre_eV": -2.02, "lower_mark_eV": -2.4, "upper_mark_eV": -1.2}, "Ac 6d": {"electrons_per_atom": 0.9, "centre_eV": -1.93, "lower_mark_eV": -2.5, "upper_mark_eV": -0.9}, "Ac 5f": {"electrons_per_atom": 0.4, "centre_eV": -1.32, "lower_mark_eV": -2.2, "upper_mark_eV": -0.3}, "F 2p": {"electrons_per_atom": 5.6, "centre_eV": -1.2, "lower_mark_eV": -2.3, "upper_mark_eV": -0.3}}, "shares_within_0.3_eV_of_the_valence_band_top_percent": {"F 2p": 96, "Ac 5f": 1, "the rest": 3}, "shares_within_0.3_eV_of_the_conduction_band_bottom_percent": {"Y 4d": 4, "Ac 6d": 4, "F 2p": 3, "the rest": 89}, "shares_of_the_highest_filled_state_percent": {"F 2p": 100}, "shares_of_the_lowest_empty_state_percent": {"Y 4d": 3, "Ac 6d": 3, "F 2p": 1, "the rest": 93}}, "structure": {"cell": {"a": 5.589, "c": 11.24}, "sites": [["Na", "2a", 0, 0, 0], ["Na", "2c", 0, 0.5, 0.25], ["Y", "2b", 0, 0, 0.5], ["Ac", "2d", 0, 0.5, 0.75], ["F", "16j", 0.2382, 0.2348, 0.6183]], "relaxed_in": "r²SCAN", "starting_structure": "a calculated one from the Alexandria database"}, "ground_state": {"method": "r²SCAN", "program": "our DFT code", "energy_above_hull_meV_per_atom": 52, "magnetic_order": "none"}, "notes_on_the_results": {"notes": ["The rest of the states lies in shells that aren't named, such as most elements' outer s, or in no orbital, as between the atoms. At the conduction-band bottom it is so large that the named shells are a poor description. Most metals' empty p shells aren't projected on, so their neighbours' counts and shares take in part of that weight."]}, "run_times": {"this_property": ["Our DFT code, r²SCAN single point with density of states (12 atoms, 5×5×5 k-mesh, 11×11×11 k-mesh for the density of states): 28 s on 16 vCPUs (Intel Xeon)."]}}